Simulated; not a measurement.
{"formula": "CaSe2O5", "space_group": "C2/c", "property": "elastic stiffness", "method": {"name": "r²SCAN, from the stresses under small strains with the atoms relaxed, at 0 K", "program": "dft", "known_error": "In our tests of r²SCAN on semiconductors and insulators without moments, the bulk modulus was typically 6% from the measured one (167 crystals), and the shear modulus 4%, mostly too high (57)."}, "notes": ["The remaining notes are on the crystal's structure and ground state.", "The gap in r²SCAN is typically 20 to 30% too narrow, by our tests."], "caution": "Some of these results are doubtful; see the notes after them.", "values": {"bulk_modulus_GPa": null, "shear_modulus_GPa": null, "young_modulus_GPa": null, "poisson_ratio": null, "elastically_stable": null, "elastic_constants_GPa": null, "density_g_per_cm3": 3.62}, "structure": {"cell": {"a": 8.185, "b": 11.623, "c": 6.174, "beta": 119.59}, "sites": [["Ca", "4e", 0, 0.0857, 0.25], ["Se", "8f", 0.1419, 0.3595, 0.1197], ["O", "4e", 0, 0.4172, 0.25], ["O", "8f", 0.1644, 0.0657, 0.6886], ["O", "8f", 0.1906, 0.2258, 0.2251]], "relaxed_in": "r²SCAN", "starting_structure": "a calculated one from the Open Quantum Materials Database"}, "ground_state": {"method": "r²SCAN", "program": "dft", "energy_above_hull_meV_per_atom": 14, "magnetic_order": "none"}, "notes_on_the_results": {"notes": ["A strain of about 1% moves atoms by up to 0.40 Å, too far for the stresses to be taken as linear in it, so there are no reliable elastic constants. The crystal is very soft along that motion, or unstable. Atoms of the site O1, counting that element's sites in the structure's order, move furthest, one of them roughly along [102], under the strain ε₅ = −1.5%, ε₆ = +1.5% (x along a and y in the plane of a and b).", "A linear fit to the stresses all the same gives, in GPa, C₁₁ = 81.9, C₁₂ = 44.5, C₁₃ = 2.8, C₂₂ = 104, C₂₃ = 12.1, C₃₃ = 34.8, C₄₄ = −4.1, C₅₅ = 3.5, C₆₆ = 28.1, C₁₅ = −1.8, C₂₅ = 0.3, C₃₅ = −1.2, C₄₆ = 17.7 (atoms relaxed under strains of about 1%, x along a and y in the plane of a and b). By those the crystal would be mechanically unstable, but such a fit can't show that it is. These numbers may be far off, and don't count as results.", "The remaining notes are on the crystal's structure and ground state.", "The crystal lies 14 meV per atom above another structure of this formula, a measured one (COD 2106897) in space group Pbca."]}, "run_times": {"this_property": ["r²SCAN relaxation in a fixed cell for the elastic constants, 8 runs (16 atoms, 80 k-points): from 8 s (5 steps) to 34 s (9 steps) on 16 vCPUs (AMD EPYC), summing to 2.9 min."]}}